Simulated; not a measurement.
{"formula": "RbLiMoO4", "space_group": "Cc", "property": "surface energy and band edges", "of": {"face": "(2 0 -1)", "terminations": ["Rb, with O at 0.08 Å, O at 0.47 Å and Mo at 1.24 Å beneath it as cut", "Li, with O at 0.40 Å and O at 1.26 Å beneath it as cut"]}, "method": {"name": "r²SCAN on a slab", "program": "dft"}, "notes": ["Those differ slightly, which adds to the error of any difference between the runs, and can by itself fail a check.", "The cut isn't flat, but goes round some atoms.", "The cut breaks 11.2 Rb–O (2.92 to 3.25 Å) and 5.6 Li–O (1.91 to 1.93 Å) bonds per nm², for the two new faces together.", "The slab's two sides differ, so its energy and stress are their means, and any pair of numbers is in the order of the terminations.", "The slab is bare and stoichiometric. A learned potential (PET-OMat) chose its cut.", "The remaining notes are on the crystal's structure and ground state.", "In a wide-gap oxide of Ti, V, Nb, Ta, Mo or W, the gap in r²SCAN is typically 0 to 15% below the measured edge of absorption, by our tests."], "caution": "Some of these results are doubtful; see the notes after them.", "values": {"mean_surface_energy_J_per_m2": null, "ionisation_energy_eV": null, "electron_affinity_eV": null}, "structure": {"cell": {"a": 9.717, "b": 5.668, "c": 10.034, "beta": 111.07}, "sites": [["Rb", "4a", 0, 0.2187, 0], ["Li", "4a", 0.1194, 0.2407, 0.3708], ["Mo", "4a", 0.2444, 0.2499, 0.7468], ["O", "4a", 0.1152, 0.0594, 0.7783], ["O", "4a", 0.2022, 0.4546, 0.2739], ["O", "4a", 0.236, 0.2118, 0.5693], ["O", "4a", 0.4243, 0.1851, 0.8661]], "relaxed_in": "r²SCAN", "starting_structure": "a calculated one from the Materials Project", "slab": {"atoms": 70, "thickness_A": 24.1, "surface_cell": {"a": 5.67, "b": 9.86, "gamma": 106.7}}}, "ground_state": {"method": "r²SCAN", "program": "dft", "energy_above_hull_meV_per_atom": 0, "magnetic_order": "none"}, "notes_on_the_results": {"notes": ["As cut, the slab has an electric field inside, from a polar cut or from charge that passes between its sides, and it wasn't relaxed. Another termination of this face needn't have one. Such a field tilts a slab's levels, and makes its energy depend on its thickness. So its figures are unreliable, and none is given as a value."], "on_the_method": {"known_error": "None applies, since it gives no value."}}, "run_times": {"this_property": ["The learned potential PET-OMat, first guess at the structure, which DFT may not use (14 atoms): 12 s on 4 vCPUs (AMD EPYC).", "The learned potential PET-OMat, screening and relaxations of candidate slabs, 5 runs (at most 128 atoms): from 98 s (1 face) to 15 min (15 faces) on 16 vCPUs (AMD EPYC), summing to 26 min.", "r²SCAN single point, 18 runs: from 9 s (28 atoms, 24 k-points) to 11 min (140 atoms, 30 k-points, cell with vacuum) on 16 vCPUs (AMD EPYC), summing to 37 min.", "r²SCAN single point, 3 runs (14 atoms): from 9 s to 17 s (both of those: 48 k-points) on 4 vCPUs, summing to 38 s.", "r²SCAN single point (14 atoms, 81 k-points): 37 s on 4 vCPUs (Intel Xeon Platinum 8175M).", "r²SCAN single point (56 atoms, 9 k-points, cell with vacuum): 4 s on one H100 GPU.", "r²SCAN single point, 2 runs: 17 s (28 atoms, 36 k-points) and 43 s (84 atoms, 6 k-points, cell with vacuum) on 16 vCPUs.", "r²SCAN relaxation in a fixed cell (56 atoms, 4 k-points, cell with vacuum, 6 steps): 2.2 min on 4 vCPUs (Intel Xeon Platinum 8259CL).", "r²SCAN relaxation in a fixed cell (84 atoms, 4 k-points, cell with vacuum, 5 steps): 42 s on 16 vCPUs (AMD EPYC).", "r²SCAN relaxation in a fixed cell, 2 runs (4 k-points, cell with vacuum): 50 s (84 atoms, 6 steps) and 2.4 min (140 atoms, 7 steps) on 16 vCPUs (AMD EPYC).", "r²SCAN single point with band energies, 2 runs (bands at 14 k-points, cell with vacuum): 1.8 min (84 atoms, 9 k-points) and 4.7 min (140 atoms, 6 k-points) on 16 vCPUs (AMD EPYC).", "r²SCAN single point with band energies, 2 runs (14 atoms, bands at 1 k-point): 10 s (24 k-points) and 10 s (30 k-points) on 4 vCPUs (Intel Xeon).", "HSE06 single point with band energies (14 atoms, 24 k-points, bands at 2 k-points): 16 s on 16 vCPUs (AMD EPYC).", "HSE06 single point (56 atoms, 4 k-points, cell with vacuum): 75 s on 16 vCPUs (AMD EPYC).", "r²SCAN single point, 4 runs (cell with vacuum): from 77 s (70 atoms, 8 k-points) to 12 min (70 atoms, 60 k-points) on 16 vCPUs (AMD EPYC), summing to 21 min.", "Together these used 26 vCPU-hours and 4 s of an H100.", "These runs were for 7 cuts of its faces together."]}}